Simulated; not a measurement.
{"material": "amorphous SiO₂/largely crystalline HfO₂ with an oxide layer of 50% Gd and 50% La", "family": "dipole layers between amorphous silica and largely crystalline hafnia", "design": {"dopant": "La", "codopant": "Gd", "share": 50}, "added_cations_1e14_per_cm2": {"Gd": 3.63, "La": 3.63}, "method": "Learned potentials made this structure. NEP89 quenched the two films, and PET-MAD relaxed them, and then, with every mass set to 25 u, melted the middle of the stack at 5000 K, held it at 3200 K for 4.5 ps, cooled it to 1400 K in 9 ps and then to 100 K, and relaxed it. r²SCAN in VASP at 420 eV (PAW, Γ point, dipole correction) then relaxed it for up to 12 steps, towards 0.12 eV/Å. Atoms tagged 0 stayed where the potentials put them, and those tagged 2 moved as one body. A threshold shift is the vacuum step of a blank, which is the same stack with a layer of HfO₂, less this stack's. The learned potential is poor for open 4f shells, so it melted Y in place of Gd, and only the DFT relaxation tells the two apart. There Gd is trivalent, with its 4f electrons held in the core, so their levels are left out of the gap. Our DFT code has no PAW file of Eu, Gd or Yb with 4f in the core, so VASP calculated these cells. The undoped ones are our DFT code's.", "check_against_measurements": "This method missed its check: for six elements, differences between mean shifts were 0.32 V off, where 0.25 was allowed and predicting no change gives 0.44. That supports a large change's direction, and not its size. The other quantities are unchecked. Measured with Gd alone, in other stacks: about −0.35 V from a cap of unknown dose, though +0.11 V without the gate's silicon overlayer (Caraveo-Frescas et al., Applied Physics Letters, 2012).", "limits": "There is no silicon channel, gate metal or fixed charge, and the layer was put at the interface by hand. The potentials have no explicit long-range electrostatics. PET-MAD's energies favour large dipoles more than r²SCAN's do, so it probably exaggerates differences between layers. The slab's free faces can set its gap. The melt's height is fixed by an assumed volume for each oxide, which the added thickness mostly repeats.", "note": "This is one small glass. Its step scatters from glass to glass by 0.6 to 1.2 V, depending on the layer, so only the mean of many is a prediction. A state's shares are of its weight inside VASP's PAW spheres, and another division would give other shares.", "zero_of_the_shifts": "The blank only adds HfO₂ to HfO₂, which should shift nothing, yet its vacuum step lies 0.26 ± 0.05 V from that of the stack with no layer, for an unknown cause. So the zero of these shifts is unsure by about that much, and those from the blank were mostly more negative than the measured ones.", "threshold_shift_of_all_cells_V": {"mean": -0.617, "standard_error": 0.077, "cells": 128, "mean_from_the_stack_with_no_layer": -0.352}, "r2SCAN": {"vacuum_step_hafnia_less_silica_eV": -2.306, "slab_gap_eV": 3.911, "highest_filled_state_shares": {"O": 0.95, "Si": 0.01, "Hf": 0.02, "La": 0.01, "Gd": 0.01}, "lowest_empty_state_shares": {"O": 0.14, "Si": 0.0, "Hf": 0.86, "La": 0.0, "Gd": 0.0}, "threshold_shift_V": 0.646, "largest_force_left_eV_per_angstrom": 0.245, "dopants": {"Gd": {"effective_coordination_number": 4.84, "oxygen_bond_angstrom": 2.255, "share_of_its_oxygens_on_Si": 0.21, "share_of_its_oxygens_on_Hf": 0.74}, "La": {"effective_coordination_number": 4.47, "oxygen_bond_angstrom": 2.353, "share_of_its_oxygens_on_Si": 0.44, "share_of_its_oxygens_on_Hf": 0.56}}, "Si_O_Si_bridges": 43, "oxygens_on_one_Si": 10, "O_O_bonds": 0}, "structure_from_the_learned_potentials": {"cell_angstrom": [10.5, 10.5, 29.0], "elements": "O O O O O O Si O O O O Si O Si O O O O O O Si Si O O O Si O O Si Si O O Si O O O Si Si O O O Si O Si O Si O O O O O Si Si Si O O Si Si O Si O Si O Si O O O Si O O O Si O Hf Hf O O Hf O Hf Hf O O Hf O O Hf O O O O O Hf Hf Hf O O O O O O Hf O Hf O O O Hf O Hf O Hf Hf Hf O O Hf O O O O O O Hf O O O O O O O O Hf O O O Hf Hf O O Hf Hf O O O O O O O O O O O O La O La La Gd Gd O Gd Gd La", "tags": "01110010100100101010101110010100001011001011010001100111001001001101110112221122112222222111111122212222122211122111112121111222112112212122211111111111111111111111", "positions_angstrom": [[5.513, 0.102, 5.337], [10.039, 3.79, 13.929], [8.476, 7.222, 11.639], [5.926, 7.164, 10.292], [1.048, 9.253, 6.101], [4.401, 6.578, 8.225], [4.336, 3.551, 9.451], [0.268, 1.223, 5.296], [1.987, 2.533, 11.042], [9.171, 1.807, 7.282], [7.974, 6.078, 5.168], [2.237, 0.966, 11.304], [6.774, 4.021, 6.146], [9.333, 6.546, 7.91], [7.515, 3.413, 13.288], [2.059, 8.61, 8.414], [10.028, 8.169, 13.432], [5.366, 3.629, 8.228], [8.938, 9.943, 11.829], [2.837, 3.448, 8.788], [4.961, 7.78, 9.164], [8.251, 4.642, 5.946], [4.518, 4.866, 10.405], [7.306, 8.772, 13.423], [5.636, 5.818, 12.562], [6.03, 10.327, 8.351], [4.247, 4.987, 6.183], [5.985, 0.138, 9.982], [10.263, 1.562, 8.435], [2.346, 8.988, 9.919], [8.074, 7.434, 7.355], [4.642, 2.486, 5.929], [9.298, 1.867, 5.662], [9.106, 3.44, 5.225], [3.709, 0.633, 11.97], [2.879, 0.58, 5.836], [5.218, 1.002, 11.214], [9.891, 0.675, 11.406], [4.71, 0.629, 7.811], [7.489, 8.835, 5.241], [9.343, 2.094, 11.955], [4.408, 0.924, 6.221], [1.373, 8.284, 10.948], [8.994, 3.479, 12.706], [7.22, 0.104, 7.298], [5.777, 5.697, 10.968], [5.75, 8.758, 8.114], [9.016, 5.047, 7.336], [2.831, 7.26, 6.28], [9.826, 0.716, 9.764], [2.3, 0.101, 9.955], [1.318, 0.357, 6.216], [1.547, 7.996, 7.007], [1.559, 3.581, 9.836], [9.39, 6.36, 9.506], [1.438, 5.017, 10.499], [7.268, 7.373, 5.922], [4.265, 6.544, 6.603], [7.197, 5.045, 10.51], [5.257, 3.793, 6.615], [1.049, 0.831, 7.753], [8.567, 5.843, 10.799], [5.643, 7.14, 5.961], [7.098, 10.354, 5.686], [4.806, 2.376, 10.459], [3.893, 8.516, 10.124], [0.276, 7.023, 7.29], [9.768, 5.025, 14.955], [9.392, 4.775, 11.713], [0.265, 3.007, 9.029], [8.124, 0.929, 5.024], [8.687, 8.523, 12.601], [1.985, 1.772, 19.693], [0.464, 1.833, 23.545], [0.464, 7.088, 23.543], [5.716, 2.986, 23.967], [9.438, 1.699, 19.501], [2.432, 3.304, 18.428], [9.218, 8.237, 23.968], [9.215, 9.673, 22.44], [0.445, 0.486, 19.845], [9.184, 9.805, 20.324], [2.209, 8.235, 23.97], [7.464, 7.089, 23.548], [7.463, 0.584, 21.959], [3.963, 0.583, 21.957], [2.214, 4.422, 22.447], [5.714, 8.237, 23.976], [9.214, 5.795, 23.917], [5.705, 5.06, 20.325], [4.361, 2.264, 18.81], [7.207, 7.374, 18.603], [2.212, 8.448, 18.513], [2.442, 6.639, 15.367], [5.686, 3.405, 17.573], [7.687, 9.898, 18.171], [7.467, 3.31, 22.152], [3.964, 5.835, 21.962], [0.467, 5.826, 21.964], [3.978, 4.674, 18.099], [0.466, 3.3, 22.154], [3.963, 7.086, 23.548], [5.711, 0.546, 23.914], [2.213, 9.67, 22.438], [2.243, 9.773, 20.254], [0.464, 8.55, 22.145], [2.217, 5.793, 23.918], [5.716, 4.426, 22.442], [2.691, 7.533, 13.697], [3.858, 0.63, 19.78], [4.042, 5.623, 14.986], [5.714, 9.674, 22.444], [9.218, 4.424, 22.446], [7.56, 5.893, 19.902], [7.368, 4.813, 18.202], [9.169, 4.579, 20.254], [7.611, 6.098, 16.459], [4.116, 7.5, 18.516], [2.212, 2.982, 23.975], [6.107, 7.296, 16.013], [3.964, 3.308, 22.157], [8.95, 7.743, 16.699], [2.354, 4.58, 20.31], [3.899, 5.896, 19.779], [2.216, 2.333, 16.765], [9.213, 0.543, 23.912], [3.965, 8.557, 22.159], [0.463, 0.576, 21.96], [5.135, 2.259, 15.974], [7.089, 2.208, 18.451], [7.463, 5.836, 21.964], [2.154, 8.388, 16.376], [9.184, 8.414, 18.601], [9.214, 2.985, 23.972], [5.712, 5.795, 23.916], [0.534, 7.234, 18.275], [7.464, 1.84, 23.541], [0.539, 5.878, 19.803], [7.463, 8.557, 22.157], [2.213, 0.541, 23.91], [3.963, 1.836, 23.543], [7.581, 0.653, 19.664], [2.206, 7.075, 20.074], [9.289, 7.064, 20.084], [9.349, 4.563, 16.437], [0.68, 5.873, 14.882], [8.487, 5.966, 14.607], [6.117, 1.086, 12.528], [5.39, 9.862, 15.471], [9.023, 0.013, 15.132], [0.395, 9.763, 18.239], [5.706, 10.288, 20.157], [3.702, 10.096, 18.031], [0.887, 0.484, 12.101], [3.469, 0.691, 15.932], [6.404, 4.49, 15.981], [5.238, 7.688, 13.934], [5.458, 3.887, 14.057], [9.134, 3.459, 18.293], [5.743, 8.798, 17.567], [0.683, 4.351, 18.434], [10.235, 8.902, 15.451], [7.107, 0.302, 14.354], [1.033, 6.516, 12.153]]}, "structure_after_r2SCAN": {"cell_angstrom": [10.5, 10.5, 29.0], "elements": "O O O O O O Si O O O O Si O Si O O O O O O Si Si O O O Si O O Si Si O O Si O O O Si Si O O O Si O Si O Si O O O O O Si Si Si O O Si Si O Si O Si O Si O O O Si O O O Si O Hf Hf O O Hf O Hf Hf O O Hf O O Hf O O O O O Hf Hf Hf O O O O O O Hf O Hf O O O Hf O Hf O Hf Hf Hf O O Hf O O O O O O Hf O O O O O O O O Hf O O O Hf Hf O O Hf Hf O O O O O O O O O O O O La O La La Gd Gd O Gd Gd La", "tags": "01110010100100101010101110010100001011001011010001100111001001001101110112221122112222222111111122212222122211122111112121111222112112212122211111111111111111111111", "positions_angstrom": [[5.513, 0.102, 5.337], [10.293, 3.283, 13.654], [8.677, 6.996, 11.784], [5.901, 7.141, 10.351], [1.048, 9.253, 6.101], [4.401, 6.578, 8.225], [4.339, 3.536, 9.446], [0.268, 1.223, 5.296], [2.025, 2.589, 11.066], [9.171, 1.807, 7.282], [7.974, 6.078, 5.168], [2.258, 1.004, 11.254], [6.774, 4.021, 6.146], [9.333, 6.546, 7.91], [7.668, 3.225, 13.258], [2.059, 8.61, 8.414], [10.251, 8.173, 13.524], [5.366, 3.629, 8.228], [9.089, 9.676, 11.669], [2.837, 3.448, 8.788], [4.978, 7.769, 9.172], [8.251, 4.642, 5.946], [4.543, 4.855, 10.386], [7.597, 8.693, 13.498], [5.862, 5.556, 12.522], [6.03, 10.327, 8.351], [4.247, 4.987, 6.183], [6.002, 0.14, 9.984], [10.263, 1.562, 8.435], [2.388, 9.069, 9.881], [8.074, 7.434, 7.355], [4.642, 2.486, 5.929], [9.298, 1.867, 5.662], [9.106, 3.44, 5.225], [3.705, 0.634, 11.939], [2.879, 0.58, 5.836], [5.217, 0.98, 11.211], [9.905, 0.494, 11.252], [4.71, 0.629, 7.811], [7.489, 8.835, 5.241], [9.169, 1.835, 11.75], [4.408, 0.924, 6.221], [1.415, 8.43, 10.956], [9.086, 3.231, 12.544], [7.22, 0.104, 7.298], [5.859, 5.614, 10.918], [5.75, 8.758, 8.114], [9.016, 5.047, 7.336], [2.831, 7.26, 6.28], [9.818, 0.567, 9.633], [2.367, 0.188, 9.874], [1.318, 0.357, 6.216], [1.547, 7.996, 7.007], [1.565, 3.588, 9.828], [9.433, 6.373, 9.507], [1.448, 5.062, 10.393], [7.268, 7.373, 5.922], [4.265, 6.544, 6.603], [7.273, 5.042, 10.357], [5.257, 3.793, 6.615], [1.049, 0.831, 7.753], [8.681, 5.713, 10.777], [5.643, 7.14, 5.961], [7.098, 10.354, 5.686], [4.831, 2.374, 10.468], [3.919, 8.566, 10.092], [0.276, 7.023, 7.29], [10.251, 4.547, 14.682], [9.449, 4.534, 11.582], [0.248, 2.969, 9.1], [8.124, 0.929, 5.024], [8.916, 8.377, 12.624], [2.739, 0.983, 19.629], [1.217, 0.997, 23.336], [1.218, 6.252, 23.334], [6.47, 2.15, 23.757], [10.175, 0.904, 19.262], [3.089, 2.508, 18.33], [9.971, 7.402, 23.759], [9.968, 8.837, 22.23], [1.164, -0.296, 19.647], [9.974, 8.991, 20.148], [2.962, 7.4, 23.76], [8.217, 6.253, 23.339], [8.217, -0.252, 21.749], [4.717, -0.252, 21.747], [2.968, 3.586, 22.237], [6.468, 7.401, 23.766], [9.968, 4.959, 23.707], [6.451, 4.193, 20.119], [4.975, 1.373, 18.408], [7.989, 6.502, 18.373], [2.983, 7.644, 18.399], [2.769, 6.276, 15.12], [6.363, 2.676, 17.39], [8.496, 9.127, 18.033], [8.221, 2.474, 21.942], [4.718, 4.999, 21.752], [1.221, 4.991, 21.754], [4.661, 3.832, 17.974], [1.219, 2.465, 21.945], [4.717, 6.25, 23.338], [6.465, -0.29, 23.704], [2.966, 8.835, 22.229], [2.953, 8.964, 20.086], [1.217, 7.715, 21.936], [2.97, 4.958, 23.708], [6.469, 3.59, 22.233], [3.105, 7.243, 13.519], [4.574, -0.136, 19.625], [4.377, 5.275, 14.981], [6.467, 8.838, 22.235], [9.971, 3.588, 22.236], [8.324, 4.994, 19.685], [8.115, 3.947, 17.978], [9.911, 3.72, 20.041], [8.198, 5.459, 16.339], [4.884, 6.722, 18.475], [2.966, 2.147, 23.765], [6.76, 6.733, 15.903], [4.718, 2.473, 21.948], [9.63, 7.211, 16.506], [3.073, 3.742, 20.131], [4.635, 5.072, 19.608], [2.512, 1.455, 16.783], [9.966, -0.293, 23.703], [4.718, 7.721, 21.95], [1.217, -0.259, 21.751], [5.76, 1.629, 15.744], [7.722, 1.401, 18.302], [8.216, 5.0, 21.755], [2.978, 7.839, 16.324], [9.945, 7.594, 18.439], [9.968, 2.149, 23.762], [6.466, 4.959, 23.707], [1.271, 6.477, 18.109], [8.218, 1.004, 23.332], [1.244, 5.072, 19.61], [8.217, 7.722, 21.948], [2.966, -0.295, 23.701], [4.716, 1.0, 23.333], [8.335, -0.096, 19.478], [2.93, 6.217, 19.901], [10.012, 6.204, 19.894], [10.004, 4.075, 16.205], [1.14, 5.366, 14.426], [8.961, 5.507, 14.472], [6.084, 1.052, 12.558], [5.886, 9.316, 15.521], [9.162, 0.164, 15.369], [1.074, 9.047, 18.007], [6.448, 9.513, 19.935], [4.385, 9.261, 17.994], [0.886, 0.488, 11.974], [3.967, -0.071, 15.998], [6.822, 3.987, 15.905], [5.701, 7.346, 13.989], [5.623, 3.526, 13.953], [9.882, 2.602, 17.869], [6.461, 8.135, 17.531], [1.379, 3.594, 18.233], [10.382, 9.012, 15.555], [7.259, 0.284, 14.389], [1.238, 6.552, 12.036]]}, "run_times": ["melt and quench of 2 cells with the learned potential PET-MAD, 64 runs (164 atoms): 2,233 to 5,214 s each on 4 vCPUs (AMD EPYC, Intel Xeon).", "r²SCAN relaxation in VASP, 128 runs (164 atoms): 1,324 to 6,794 s each on 16 vCPUs (AMD EPYC, Intel Xeon).", "HSE06 single point in VASP, 4 runs (164 atoms): 1,535 to 2,508 s each on 16 vCPUs (AMD EPYC)."]}